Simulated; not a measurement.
{"material": "RhGa on CdTe(110)", "family": "metallic compounds on III–V and II–VI semiconductors", "design": {"semiconductor": "CdTe", "face": "(110)", "contact": "RhGa"}, "name": "RhGa on CdTe(110)", "semiconductor": "CdTe", "semiconductor_face": "(110)", "contact": "RhGa", "contact_structure": "relaxed from COD 1540930", "contact_space_group": "Pm-3m", "spin": "none, so any magnetic order is left out", "terminating_element": null, "segregated_element": null, "method": "Periodic cells of alternating semiconductor and contact, each with two interfaces and its own orientation of the contact, which takes the strain. The learned potential PET-MAD chose each cell's endings and arrangement. Our DFT code then relaxed all but the semiconductor's middle in r²SCAN (PAW, 480 eV). A barrier joins r²SCAN's Fermi level to the bulk's HSE06 band edges through the electrostatic potential in that middle, with spin–orbit coupling in the valence edge. It and the interface energy are means of the cell's two interfaces. The interface energy is against the bulk semiconductor and the strained contact, whose strain energy is the learned potential's, at the chemical potentials given, which are in the middle of any range that is left free, and against the pure element for any added atoms. That with no reservoir has each cell at the potentials that favour it least, of those that the two crystals allow. A relaxation has settled once its forces are under 0.12 eV/Å and the next step promises under 0.03 eV, or once they are under 0.35 eV/Å and two steps have gained under 0.03 eV.", "check_against_measurements": {"summary": "This method failed its comparison with measurements on such contacts. Against 47 published barriers of cleanly laid contacts on III–V crystals, nearly all pure metals and two on an antimony-covered face, it was 0.30 eV off (root mean square), and 0.19 eV too low on average. The difference between two contacts on one crystal was 0.22 eV off, which is worse than the 0.17 eV of predicting none, though the difference between two semiconductors under one metal did beat that. These compounds, the ordered alloys and interface energies are unchecked. So these values are this method's, and aren't known to be a real contact's.", "properties": {}}, "notes": ["every interface is clean and at 0 K; the search lets the outer 3 to 4 Å of each crystal mix, which for a reactive metal can take up most or all of the contact, as that may be only 11 Å thick", "the search is short and can miss the lowest arrangement, and the barriers have no image lowering or band bending", "the k-mesh is shifted to leave out the zone's centre, so states at a band's very edge aren't sampled; a negative barrier means that the Fermi level lies in the band, and its size is rough", "VASP supplied the band edges' small steps from the k-mesh to the true extrema, and the spin–orbit shift", "the comparison with measurements above has no II–VI crystal; in a separate one, electron barriers on ZnS, ZnTe and CdTe were nearly 0.4 eV too low"], "caution": "Some of these results are doubtful; see the notes after them.", "electron_barrier_eV": 0.2, "hole_barrier_eV": 1.04, "hse06_band_gap_eV": 1.24, "interface_energy_J_per_m2": 1.01, "interface_energy_with_no_reservoir_J_per_m2": 1.28, "values_are": "means over the cells", "cells_without_a_result": 0, "barrier_standard_error_eV": 0.11, "barrier_standard_error_is": "from these cells' scatter", "chemical_potentials_against_the_elements_eV": {"Cd": -0.57, "Te": -0.57, "Rh": -0.73, "Ga": -0.73}, "cells": [{"contact_face": "(210)", "contact_strains_percent": [3.0, -2.3], "area_angstrom2": 60.9, "formula": "Cd23Ga27Rh26Te24", "electron_barrier_eV": 0.09, "hole_barrier_eV": 1.15, "interface_energy_J_per_m2": 0.97, "rough_electron_barriers_at_the_semiconductors_upper_and_lower_faces_from_the_field_in_its_middle_eV": [-0.06, 0.24], "k_mesh": [4, 4, 1], "largest_force_eV_per_angstrom": 0.056, "relaxation_settled": true, "thickest_mixed_layer_angstrom": 0.0, "contact_atoms": 53, "contact_atoms_over_3.6_angstrom_from_the_semiconductors": 33, "structure_from_the_learned_potential": {"lattice_angstrom": [[0.0, 6.561, 0.0], [-9.278, 0.0, 0.0], [-3.848, 0.599, 39.124]], "species": ["Rh", "Rh", "Rh", "Ga", "Ga", "Ga", "Rh", "Rh", "Rh", "Ga", "Ga", "Ga", "Rh", "Rh", "Te", "Te", "Te", "Te", "Cd", "Cd", "Cd", "Cd", "Te", "Te", "Te", "Te", "Cd", "Cd", "Te", "Te", "Cd", "Cd", "Te", "Te", "Cd", "Cd", "Te", "Te", "Cd", "Cd", "Te", "Te", "Cd", "Cd", "Te", "Te", "Cd", "Cd", "Te", "Te", "Cd", "Cd", "Cd", "Cd", "Te", "Te", "Te", "Te", "Cd", "Cd", "Cd", "Ga", "Ga", "Ga", "Rh", "Rh", "Rh", "Ga", "Ga", "Ga", "Rh", "Rh", "Rh", "Ga", "Ga", "Ga", "Rh", "Rh", "Rh", "Ga", "Ga", "Ga", "Rh", "Rh", "Rh", "Ga", "Ga", "Ga", "Rh", "Rh", "Rh", "Ga", "Ga", "Ga", "Rh", "Rh", "Rh", "Ga", "Ga", "Ga"], "cartesian_positions_angstrom": [[-1.016, 4.852, -16.913], [-4.141, 4.874, -16.883], [-7.233, 4.907, -16.885], [-2.579, 0.21, -16.167], [-5.72, 0.285, -16.123], [-8.673, 0.291, -15.944], [-1.081, 2.202, -15.543], [-4.058, 2.218, -15.534], [-7.16, 2.408, -15.483], [-5.64, 4.233, -14.869], [-8.818, 4.137, -14.853], [-2.64, 4.228, -14.828], [-1.051, 6.003, -14.274], [-4.276, 6.163, -14.154], [-2.453, 1.504, -13.34], [-6.595, 0.949, -13.341], [-0.014, 5.016, -11.855], [-4.534, 4.974, -11.688], [-6.87, 3.322, -11.669], [-2.219, 3.441, -11.133], [-9.23, 6.556, -9.391], [-4.724, 6.613, -9.338], [-6.995, 1.734, -9.29], [-2.316, 1.564, -9.1], [-4.658, 4.955, -7.009], [0.011, 4.96, -7.018], [-2.316, 3.353, -6.874], [-6.966, 3.304, -6.91], [-2.32, 1.64, -4.639], [-6.959, 1.64, -4.639], [0.0, 0.0, -4.639], [-4.639, 0.0, -4.639], [0.0, 4.92, -2.32], [-4.639, 4.92, -2.32], [-6.959, 3.28, -2.32], [-2.32, 3.28, -2.32], [-6.959, 1.64, 0.0], [-2.32, 1.64, 0.0], [-4.639, 0.0, 0.0], [0.0, 0.0, 0.0], [-4.639, 4.92, 2.32], [0.0, 4.92, 2.32], [-2.32, 3.28, 2.32], [-6.959, 3.28, 2.32], [-2.32, 1.64, 4.639], [-6.959, 1.64, 4.639], [0.0, 0.0, 4.639], [-4.639, 0.0, 4.639], [-0.002, 4.878, 6.911], [-4.605, 4.877, 6.918], [-6.936, 3.28, 6.96], [-2.308, 3.226, 6.989], [0.003, 0.011, 9.149], [-4.596, -0.028, 9.168], [-6.902, 1.636, 9.304], [-2.308, 1.684, 9.431], [-8.884, 4.847, 11.323], [-4.702, 4.925, 11.517], [-6.49, 2.245, 12.081], [-3.386, 2.276, 12.114], [-0.353, 2.291, 12.159], [-0.216, 6.09, 13.57], [-3.386, 6.097, 13.618], [-6.362, 6.098, 13.639], [-1.805, 1.423, 14.287], [-7.952, 1.451, 14.305], [-4.89, 1.504, 14.342], [-6.432, 3.435, 14.884], [-3.325, 3.418, 14.902], [-0.233, 3.392, 14.916], [-1.778, 5.323, 15.498], [-7.958, 5.346, 15.566], [-4.876, 5.364, 15.649], [-0.234, 0.799, 16.25], [-3.335, 0.81, 16.273], [-6.425, 0.821, 16.29], [-4.877, 2.793, 17.006], [-7.969, 2.784, 16.995], [-1.783, 2.764, 16.963], [-3.31, 4.752, 17.601], [-6.43, 4.756, 17.618], [-0.243, 4.755, 17.58], [-4.87, 0.17, 18.288], [-7.979, 0.162, 18.269], [-1.78, 0.158, 18.259], [-3.324, 2.141, 18.964], [-6.416, 2.146, 18.966], [-0.243, 2.139, 18.96], [-4.868, 4.127, 19.615], [-7.979, 4.128, 19.624], [-1.779, 4.104, 19.594], [-3.322, 6.102, 20.275], [-6.417, 6.098, 20.262], [-0.254, 6.099, 20.265], [-4.866, 1.51, 20.927], [-7.966, 1.501, 20.921], [-1.788, 1.515, 20.972], [-3.326, 3.462, 21.649], [-6.419, 3.479, 21.626], [-0.232, 3.476, 21.632]]}, "structure_relaxed_in_r2scan": {"lattice_angstrom": [[0.0, 6.561, 0.0], [-9.278, 0.0, 0.0], [-3.836, 0.571, 39.125]], "species": ["Rh", "Rh", "Rh", "Ga", "Ga", "Ga", "Rh", "Rh", "Rh", "Ga", "Ga", "Ga", "Rh", "Rh", "Te", "Te", "Te", "Te", "Cd", "Cd", "Cd", "Cd", "Te", "Te", "Te", "Te", "Cd", "Cd", "Te", "Te", "Cd", "Cd", "Te", "Te", "Cd", "Cd", "Te", "Te", "Cd", "Cd", "Te", "Te", "Cd", "Cd", "Te", "Te", "Cd", "Cd", "Te", "Te", "Cd", "Cd", "Cd", "Cd", "Te", "Te", "Te", "Te", "Cd", "Cd", "Cd", "Ga", "Ga", "Ga", "Rh", "Rh", "Rh", "Ga", "Ga", "Ga", "Rh", "Rh", "Rh", "Ga", "Ga", "Ga", "Rh", "Rh", "Rh", "Ga", "Ga", "Ga", "Rh", "Rh", "Rh", "Ga", "Ga", "Ga", "Rh", "Rh", "Rh", "Ga", "Ga", "Ga", "Rh", "Rh", "Rh", "Ga", "Ga", "Ga"], "cartesian_positions_angstrom": [[-1.033, 4.878, -16.92], [-4.143, 4.899, -16.889], [-7.239, 4.925, -16.898], [-2.578, 0.219, -16.136], [-5.724, 0.301, -16.106], [-8.664, 0.307, -15.923], [-1.087, 2.214, -15.555], [-4.05, 2.221, -15.539], [-7.156, 2.412, -15.494], [-5.661, 4.244, -14.871], [-8.794, 4.167, -14.876], [-2.655, 4.244, -14.822], [-1.038, 5.988, -14.253], [-4.3, 6.138, -14.116], [-2.469, 1.536, -13.35], [-6.634, 0.885, -13.333], [0.011, 5.0, -11.84], [-4.536, 4.947, -11.666], [-6.855, 3.267, -11.717], [-2.197, 3.438, -11.148], [-9.222, 6.551, -9.413], [-4.721, 6.623, -9.358], [-6.992, 1.732, -9.269], [-2.309, 1.56, -9.102], [-4.654, 4.958, -7.0], [0.009, 4.964, -7.006], [-2.317, 3.348, -6.9], [-6.967, 3.313, -6.923], [-2.32, 1.64, -4.639], [-6.959, 1.64, -4.639], [0.0, 0.0, -4.639], [-4.639, 0.0, -4.639], [0.0, 4.92, -2.32], [-4.639, 4.92, -2.32], [-6.959, 3.28, -2.32], [-2.32, 3.28, -2.32], [-6.959, 1.64, 0.0], [-2.32, 1.64, 0.0], [-4.639, 0.0, 0.0], [0.0, 0.0, 0.0], [-4.639, 4.92, 2.32], [0.0, 4.92, 2.32], [-2.32, 3.28, 2.32], [-6.959, 3.28, 2.32], [-2.32, 1.64, 4.639], [-6.959, 1.64, 4.639], [0.0, 0.0, 4.639], [-4.639, 0.0, 4.639], [-0.002, 4.89, 6.91], [-4.622, 4.884, 6.911], [-6.946, 3.278, 6.979], [-2.315, 3.25, 6.99], [-0.034, 0.04, 9.149], [-4.62, -0.021, 9.177], [-6.932, 1.639, 9.308], [-2.346, 1.689, 9.384], [-9.047, 4.858, 11.314], [-4.694, 4.96, 11.559], [-6.453, 2.239, 12.108], [-3.357, 2.278, 12.124], [-0.298, 2.212, 12.137], [-0.224, 6.083, 13.573], [-3.374, 6.106, 13.655], [-6.348, 6.099, 13.688], [-1.8, 1.429, 14.288], [-7.954, 1.455, 14.305], [-4.878, 1.513, 14.352], [-6.425, 3.425, 14.91], [-3.309, 3.422, 14.909], [-0.236, 3.397, 14.912], [-1.768, 5.335, 15.529], [-7.956, 5.335, 15.554], [-4.86, 5.354, 15.655], [-0.229, 0.789, 16.237], [-3.334, 0.807, 16.272], [-6.415, 0.82, 16.283], [-4.872, 2.787, 17.018], [-7.968, 2.779, 16.997], [-1.776, 2.771, 16.961], [-3.305, 4.752, 17.605], [-6.426, 4.756, 17.611], [-0.235, 4.755, 17.582], [-4.864, 0.164, 18.292], [-7.971, 0.16, 18.259], [-1.773, 0.17, 18.255], [-3.322, 2.138, 18.968], [-6.412, 2.141, 18.969], [-0.238, 2.136, 18.961], [-4.865, 4.127, 19.617], [-7.967, 4.123, 19.624], [-1.777, 4.098, 19.591], [-3.317, 6.1, 20.284], [-6.418, 6.091, 20.268], [-0.248, 6.093, 20.268], [-4.87, 1.506, 20.915], [-7.963, 1.496, 20.912], [-1.78, 1.503, 20.965], [-3.316, 3.45, 21.66], [-6.413, 3.47, 21.636], [-0.228, 3.471, 21.642]]}}, {"contact_face": "(100)", "contact_strains_percent": [3.6, -2.3], "area_angstrom2": 91.3, "formula": "Cd34Ga40Rh46Te34", "electron_barrier_eV": 0.31, "hole_barrier_eV": 0.93, "interface_energy_J_per_m2": 1.04, "rough_electron_barriers_at_the_semiconductors_upper_and_lower_faces_from_the_field_in_its_middle_eV": [0.25, 0.38], "depth_of_the_deepest_atom_whose_bonding_differs_from_the_bulks_angstrom": 4.5, "k_mesh": [4, 2, 1], "largest_force_eV_per_angstrom": 0.052, "relaxation_settled": true, "thickest_mixed_layer_angstrom": 0.0, "contact_atoms": 86, "contact_atoms_over_3.6_angstrom_from_the_semiconductors": 54, "structure_from_the_learned_potential": {"lattice_angstrom": [[0.0, 6.561, 0.0], [-13.917, 0.0, 0.0], [-3.516, -3.249, 38.901]], "species": ["Rh", "Rh", "Rh", "Rh", "Rh", "Rh", "Rh", "Rh", "Rh", "Rh", "Ga", "Ga", "Ga", "Ga", "Ga", "Ga", "Ga", "Ga", "Ga", "Ga", "Rh", "Rh", "Rh", "Rh", "Rh", "Rh", "Rh", "Rh", "Rh", "Rh", "Te", "Te", "Cd", "Cd", "Cd", "Cd", "Cd", "Te", "Te", "Te", "Te", "Cd", "Cd", "Te", "Te", "Te", "Cd", "Cd", "Cd", "Te", "Te", "Te", "Cd", "Cd", "Cd", "Te", "Te", "Te", "Cd", "Cd", "Cd", "Te", "Te", "Te", "Cd", "Cd", "Cd", "Te", "Te", "Te", "Cd", "Cd", "Cd", "Te", "Te", "Te", "Cd", "Cd", "Cd", "Te", "Te", "Te", "Cd", "Cd", "Cd", "Cd", "Cd", "Te", "Te", "Cd", "Te", "Te", "Cd", "Te", "Cd", "Cd", "Te", "Te", "Rh", "Rh", "Rh", "Rh", "Rh", "Rh", "Ga", "Ga", "Ga", "Ga", "Ga", "Ga", "Ga", "Ga", "Ga", "Ga", "Rh", "Rh", "Rh", "Rh", "Rh", "Rh", "Rh", "Rh", "Rh", "Rh", "Ga", "Ga", "Ga", "Ga", "Ga", "Ga", "Ga", "Ga", "Ga", "Ga", "Rh", "Rh", "Rh", "Rh", "Rh", "Rh", "Rh", "Rh", "Rh", "Rh", "Ga", "Ga", "Ga", "Ga", "Ga", "Ga", "Ga", "Ga", "Ga", "Ga"], "cartesian_positions_angstrom": [[-12.672, 1.788, -16.528], [-1.556, 0.462, -16.529], [-2.936, 3.09, -16.536], [-0.157, 4.388, -16.521], [-4.326, 5.728, -16.504], [-5.724, 1.775, -16.501], [-8.496, 0.489, -16.49], [-9.895, 3.085, -16.483], [-7.123, 4.411, -16.472], [-11.267, 5.729, -16.447], [-13.368, 6.349, -15.065], [-5.049, 3.764, -15.028], [-9.175, 5.078, -14.983], [-0.898, 2.444, -14.941], [-3.605, 1.103, -14.925], [-11.956, 3.713, -14.909], [-6.411, 6.412, -14.895], [-7.787, 2.427, -14.873], [-2.234, 5.054, -14.892], [-10.584, 1.161, -14.799], [-12.775, 1.688, -13.597], [-3.026, 3.104, -13.587], [-0.081, 4.419, -13.582], [-1.468, 0.441, -13.58], [-4.36, 5.677, -13.55], [-9.823, 3.209, -13.534], [-8.509, 0.404, -13.522], [-5.654, 1.87, -13.524], [-7.035, 4.413, -13.491], [-11.314, 5.706, -13.479], [-13.45, 6.303, -11.838], [-4.853, 3.787, -11.726], [-3.468, 0.866, -11.684], [-1.006, 2.748, -11.696], [-11.906, 3.34, -11.674], [-7.997, 2.45, -11.649], [-6.317, 6.51, -11.643], [-9.365, 5.256, -11.636], [-2.214, 1.815, -9.294], [-11.528, 1.954, -9.191], [-6.916, 1.495, -9.227], [-9.353, 0.177, -8.938], [-13.816, 0.306, -8.894], [-0.052, 4.917, -6.936], [-9.197, 4.868, -6.898], [-4.649, 5.191, -7.168], [-11.591, 3.434, -6.783], [-6.699, 3.357, -6.874], [-2.558, 3.416, -6.848], [-11.598, 1.64, -4.639], [-6.959, 1.64, -4.639], [-2.32, 1.64, -4.639], [-9.278, 0.0, -4.639], [-4.639, 0.0, -4.639], [0.0, 0.0, -4.639], [-9.278, 4.92, -2.32], [-4.639, 4.92, -2.32], [0.0, 4.92, -2.32], [-6.959, 3.28, -2.32], [-2.32, 3.28, -2.32], [-11.598, 3.28, -2.32], [-6.959, 1.64, 0.0], [-2.32, 1.64, 0.0], [-11.598, 1.64, 0.0], [-4.639, 0.0, 0.0], [0.0, 0.0, 0.0], [-9.278, 0.0, 0.0], [-4.639, 4.92, 2.32], [0.0, 4.92, 2.32], [-9.278, 4.92, 2.32], [-2.32, 3.28, 2.32], [-11.598, 3.28, 2.32], [-6.959, 3.28, 2.32], [-2.32, 1.64, 4.639], [-11.598, 1.64, 4.639], [-6.959, 1.64, 4.639], [0.0, 0.0, 4.639], [-9.278, 0.0, 4.639], [-4.639, 0.0, 4.639], [-0.013, 4.867, 6.904], [-9.32, 4.963, 7.034], [-4.603, 4.896, 6.93], [-11.61, 3.243, 6.989], [-6.993, 3.379, 6.883], [-2.296, 3.238, 6.953], [-4.596, 0.14, 9.038], [-9.211, 0.226, 9.232], [-11.735, 1.522, 9.256], [-6.849, 1.794, 9.236], [-0.069, 6.359, 9.269], [-2.248, 1.674, 9.324], [-0.171, 4.724, 11.641], [-2.79, 2.867, 11.848], [-4.474, 5.796, 11.866], [-12.591, 2.055, 11.972], [-6.67, 2.319, 12.074], [-8.837, 6.245, 12.116], [-9.538, 3.217, 12.242], [-2.213, 5.133, 13.478], [-6.528, 6.368, 13.534], [-4.943, 3.825, 13.584], [-13.428, 6.351, 13.624], [-10.58, 1.038, 13.644], [-3.812, 1.09, 13.65], [-1.572, 0.646, 14.734], [-7.15, 4.365, 14.844], [-2.884, 3.114, 14.86], [-11.369, 5.645, 14.861], [-5.866, 1.847, 14.874], [-12.681, 1.804, 14.894], [-9.889, 3.12, 14.916], [-8.526, 0.512, 14.94], [-0.244, 4.43, 14.956], [-4.374, 5.735, 15.058], [-12.043, 3.769, 16.365], [-9.281, 5.055, 16.413], [-0.842, 2.47, 16.416], [-7.853, 2.508, 16.463], [-2.288, 5.088, 16.46], [-6.5, 6.424, 16.468], [-5.076, 3.766, 16.514], [-10.613, 1.151, 16.525], [-3.629, 1.183, 16.522], [-13.421, 6.425, 16.53], [-7.166, 4.443, 17.935], [-5.754, 1.804, 17.941], [-4.372, 5.76, 17.944], [-9.951, 3.128, 17.955], [-8.555, 0.491, 17.935], [-0.188, 4.439, 17.944], [-12.702, 1.823, 17.95], [-11.338, 5.736, 17.926], [-2.954, 3.139, 17.94], [-1.575, 0.512, 17.928], [-7.854, 2.463, 19.444], [-6.463, 6.402, 19.419], [-5.062, 3.781, 19.437], [-10.635, 1.151, 19.465], [-9.25, 5.091, 19.44], [-0.871, 2.477, 19.459], [-13.411, 6.406, 19.464], [-12.023, 3.785, 19.437], [-3.658, 1.159, 19.451], [-2.267, 5.1, 19.423], [-7.156, 4.436, 20.928], [-5.76, 1.81, 20.93], [-4.363, 5.742, 20.927], [-9.937, 3.122, 20.952], [-8.544, 0.501, 20.933], [-0.187, 4.438, 20.967], [-12.716, 1.818, 20.955], [-11.326, 5.754, 20.956], [-2.966, 3.127, 20.925], [-1.567, 0.514, 20.951]]}, "structure_relaxed_in_r2scan": {"lattice_angstrom": [[0.0, 6.561, 0.0], [-13.917, 0.0, 0.0], [-3.517, -3.252, 38.929]], "species": ["Rh", "Rh", "Rh", "Rh", "Rh", "Rh", "Rh", "Rh", "Rh", "Rh", "Ga", "Ga", "Ga", "Ga", "Ga", "Ga", "Ga", "Ga", "Ga", "Ga", "Rh", "Rh", "Rh", "Rh", "Rh", "Rh", "Rh", "Rh", "Rh", "Rh", "Te", "Te", "Cd", "Cd", "Cd", "Cd", "Cd", "Te", "Te", "Te", "Te", "Cd", "Cd", "Te", "Te", "Te", "Cd", "Cd", "Cd", "Te", "Te", "Te", "Cd", "Cd", "Cd", "Te", "Te", "Te", "Cd", "Cd", "Cd", "Te", "Te", "Te", "Cd", "Cd", "Cd", "Te", "Te", "Te", "Cd", "Cd", "Cd", "Te", "Te", "Te", "Cd", "Cd", "Cd", "Te", "Te", "Te", "Cd", "Cd", "Cd", "Cd", "Cd", "Te", "Te", "Cd", "Te", "Te", "Cd", "Te", "Cd", "Cd", "Te", "Te", "Rh", "Rh", "Rh", "Rh", "Rh", "Rh", "Ga", "Ga", "Ga", "Ga", "Ga", "Ga", "Ga", "Ga", "Ga", "Ga", "Rh", "Rh", "Rh", "Rh", "Rh", "Rh", "Rh", "Rh", "Rh", "Rh", "Ga", "Ga", "Ga", "Ga", "Ga", "Ga", "Ga", "Ga", "Ga", "Ga", "Rh", "Rh", "Rh", "Rh", "Rh", "Rh", "Rh", "Rh", "Rh", "Rh", "Ga", "Ga", "Ga", "Ga", "Ga", "Ga", "Ga", "Ga", "Ga", "Ga"], "cartesian_positions_angstrom": [[-12.668, 1.801, -16.532], [-1.549, 0.463, -16.529], [-2.928, 3.092, -16.543], [-0.163, 4.389, -16.527], [-4.316, 5.733, -16.512], [-5.727, 1.772, -16.512], [-8.487, 0.495, -16.504], [-9.9, 3.072, -16.472], [-7.127, 4.409, -16.495], [-11.26, 5.727, -16.472], [-13.358, 6.346, -15.075], [-5.045, 3.765, -15.041], [-9.174, 5.08, -15.002], [-0.892, 2.454, -14.944], [-3.616, 1.102, -14.93], [-11.94, 3.725, -14.898], [-6.41, 6.404, -14.908], [-7.79, 2.426, -14.871], [-2.234, 5.057, -14.879], [-10.582, 1.168, -14.772], [-12.781, 1.698, -13.612], [-3.023, 3.09, -13.602], [-0.071, 4.419, -13.582], [-1.47, 0.46, -13.592], [-4.375, 5.683, -13.566], [-9.81, 3.246, -13.505], [-8.499, 0.387, -13.531], [-5.664, 1.865, -13.54], [-7.02, 4.401, -13.516], [-11.33, 5.717, -13.476], [-13.477, 6.324, -11.858], [-4.849, 3.768, -11.756], [-3.429, 0.819, -11.693], [-1.052, 2.796, -11.681], [-11.911, 3.329, -11.681], [-7.96, 2.441, -11.652], [-6.316, 6.496, -11.675], [-9.378, 5.268, -11.657], [-2.225, 1.815, -9.264], [-11.536, 1.94, -9.174], [-6.928, 1.474, -9.202], [-9.365, 0.152, -8.947], [-13.824, 0.305, -8.914], [-0.053, 4.92, -6.932], [-9.203, 4.858, -6.877], [-4.65, 5.181, -7.143], [-11.599, 3.429, -6.791], [-6.715, 3.349, -6.898], [-2.548, 3.42, -6.849], [-11.598, 1.64, -4.639], [-6.959, 1.64, -4.639], [-2.32, 1.64, -4.639], [-9.278, 0.0, -4.639], [-4.639, 0.0, -4.639], [0.0, 0.0, -4.639], [-9.278, 4.92, -2.32], [-4.639, 4.92, -2.32], [0.0, 4.92, -2.32], [-6.959, 3.28, -2.32], [-2.32, 3.28, -2.32], [-11.598, 3.28, -2.32], [-6.959, 1.64, 0.0], [-2.32, 1.64, 0.0], [-11.598, 1.64, 0.0], [-4.639, 0.0, 0.0], [0.0, 0.0, 0.0], [-9.278, 0.0, 0.0], [-4.639, 4.92, 2.32], [0.0, 4.92, 2.32], [-9.278, 4.92, 2.32], [-2.32, 3.28, 2.32], [-11.598, 3.28, 2.32], [-6.959, 3.28, 2.32], [-2.32, 1.64, 4.639], [-11.598, 1.64, 4.639], [-6.959, 1.64, 4.639], [0.0, 0.0, 4.639], [-9.278, 0.0, 4.639], [-4.639, 0.0, 4.639], [-0.013, 4.873, 6.901], [-9.317, 4.966, 7.038], [-4.606, 4.902, 6.927], [-11.61, 3.247, 6.994], [-6.994, 3.375, 6.889], [-2.3, 3.248, 6.954], [-4.596, 0.145, 9.055], [-9.212, 0.219, 9.262], [-11.736, 1.512, 9.23], [-6.853, 1.805, 9.236], [-0.086, 6.348, 9.296], [-2.25, 1.688, 9.313], [-0.157, 4.719, 11.662], [-2.761, 2.854, 11.86], [-4.436, 5.796, 11.87], [-12.593, 1.999, 11.967], [-6.717, 2.308, 12.096], [-8.823, 6.244, 12.127], [-9.661, 3.273, 12.265], [-2.226, 5.124, 13.446], [-6.518, 6.361, 13.523], [-4.947, 3.822, 13.562], [-13.437, 6.349, 13.635], [-10.592, 1.034, 13.655], [-3.804, 1.102, 13.65], [-1.58, 0.632, 14.711], [-7.123, 4.367, 14.85], [-2.879, 3.124, 14.846], [-11.365, 5.646, 14.882], [-5.87, 1.835, 14.86], [-12.684, 1.812, 14.878], [-9.869, 3.12, 14.922], [-8.519, 0.52, 14.92], [-0.245, 4.426, 14.947], [-4.37, 5.729, 15.035], [-12.05, 3.76, 16.379], [-9.271, 5.07, 16.417], [-0.86, 2.452, 16.398], [-7.814, 2.505, 16.462], [-2.304, 5.077, 16.463], [-6.467, 6.419, 16.474], [-5.059, 3.754, 16.512], [-10.597, 1.177, 16.534], [-3.624, 1.181, 16.518], [-13.42, 6.413, 16.544], [-7.158, 4.442, 17.929], [-5.75, 1.804, 17.94], [-4.369, 5.753, 17.94], [-9.936, 3.138, 17.947], [-8.542, 0.499, 17.928], [-0.195, 4.422, 17.933], [-12.701, 1.815, 17.943], [-11.324, 5.737, 17.912], [-2.946, 3.133, 17.939], [-1.576, 0.501, 17.917], [-7.846, 2.469, 19.454], [-6.461, 6.403, 19.426], [-5.051, 3.778, 19.448], [-10.63, 1.151, 19.466], [-9.241, 5.091, 19.445], [-0.867, 2.465, 19.454], [-13.409, 6.396, 19.48], [-12.019, 3.784, 19.434], [-3.659, 1.156, 19.456], [-2.274, 5.099, 19.433], [-7.15, 4.437, 20.943], [-5.756, 1.809, 20.948], [-4.362, 5.738, 20.94], [-9.932, 3.116, 20.959], [-8.541, 0.5, 20.945], [-0.193, 4.431, 20.976], [-12.713, 1.812, 20.963], [-11.322, 5.752, 20.96], [-2.96, 3.125, 20.94], [-1.567, 0.514, 20.964]]}}], "notes_on_the_results": {"notes": ["at electron barriers under 0.12 eV the Fermi level is inside r²SCAN's own conduction band, whose electrons may hold the barrier up", "the search could add or remove atoms at the chemical potentials given, as if from a reservoir, and the interface energy includes what that gained; had the two crystals been their only source, with pure elements left over, the same cells would give 1.28 J/m², or less if those elements reacted in turn", "the calculated gap is 0.2 to 0.4 eV narrower than the measured one"]}, "run_times": ["structure search with the learned potential PET-MAD, 3 runs (100 to 174 atoms): 401 to 851 s each on 16 vCPUs (AMD EPYC, Intel Xeon).", "r²SCAN relaxation in our DFT code, 2 runs (100 to 154 atoms): 149 to 354 s each on 16 vCPUs (Intel Xeon).", "r²SCAN single point in our DFT code (100 atoms): 1,097 s on 16 vCPUs (Intel Xeon).", "r²SCAN single point in our DFT code (154 atoms): 163 s on 60 vCPUs (AMD EPYC)."]}